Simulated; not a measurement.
{"formula": "ScCoPdAl", "space_group": "F-43m", "property": "Bader charges", "method": {"name": "r²SCAN, with Bader's analysis of the density", "program": "our DFT code", "known_error": "In our tests on over 100 crystals, our DFT code's and VASP's mean charges of an element differed by 0.01 e in the median, and by about 0.3 e at most, in perchlorates, where our DFT code's match a calculation with all the electrons."}, "notes": ["A Bader charge is not an oxidation state: in a salt it's usually smaller, and in an alloy it also counts how the atoms share the space.", "Our own script averages the atoms' charges, and gives any maximum of the density on a bond between two like atoms of a non-metal or metalloid to those atoms.", "Electrons between the atoms, as in an electride, count as an atom's unless the density has a maximum there.", "The remaining notes are on the crystal's structure and ground state.", "r²SCAN puts the magnetic metals Cr, Fe and Co too low in energy beside many of their compounds, so one that has been made can seem unstable, most of all where that element is among its competing phases.", "r²SCAN can give a metal moments that are too large, or that the real one lacks, and can choose the wrong order."], "structure": {"cell": {"a": 6.199}, "sites": [["Sc", "4a", 0, 0, 0], ["Co", "4c", 0.25, 0.25, 0.25], ["Pd", "4d", 0.75, 0.75, 0.75], ["Al", "4b", 0.5, 0.5, 0.5]], "relaxed_in": "r²SCAN", "starting_structure": "a calculated one from the Open Quantum Materials Database"}, "values": {"mean_charges_e": {"Sc": 1.55, "Co": -0.89, "Pd": -1.88, "Al": 1.22}, "mean_basin_volumes_Å3": {"Sc": 9.8, "Co": 17.1, "Pd": 23.0, "Al": 9.6}}, "ground_state": {"method": "r²SCAN", "program": "our DFT code", "energy_above_hull_meV_per_atom": 24, "magnetic_order": "antiferromagnetic"}, "run_times": {"this_property": ["Our DFT code, r²SCAN single point with Bader charges (8 atoms, 2,048 k-points, spin-polarised): 31 s on 16 vCPUs (AMD EPYC)."]}}